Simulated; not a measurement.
{"formula": "NiGa2Te4", "space_group": "P1", "property": "relaxed structure and formation energy", "method": {"name": "r²SCAN+rVV10", "program": "dft"}, "notes": ["A learned potential took the relaxation's first steps, and DFT finished it. No distortion of lower symmetry was looked for, except any that an order of spins or orbitals brings, so the crystal may be unstable against one.", "The values with spin–orbit coupling rest on a further run, with no atom moved and the spins started along c. All the others leave it out.", "The hull is built from a list of measured and predicted phases of these elements, in the same method. Most of those were relaxed by a learned potential and then loosely by DFT, which in a few left the potential's cell as it was.", "In our tests the cohesive energies of 22 transition metals missed by 0.4 eV per atom on average, and a compound carries its elements' errors in proportion.", "The states at the Fermi level are averaged over about 0.1 eV.", "A label such as Ga1 counts that element's sites, in the structure's order.", "The formation energy is relative to ferromagnetic fcc Ni, α-Ga and trigonal Te.", "r²SCAN+rVV10 can give a metal moments that are too large, or that the real one lacks, and can choose the wrong order."], "structure": {"cell": {"a": 5.762, "b": 5.912, "c": 7.106, "alpha": 67.05, "beta": 66.4, "gamma": 89.76}, "sites": [["Ni", "1a", 0, 0, 0], ["Ga", "1a", 0.4745, 0.4923, 0.0049], ["Ga", "1a", 0.7132, 0.2326, 0.5077], ["Te", "1a", 0.088, 0.6241, 0.2741], ["Te", "1a", 0.3238, 0.4018, 0.7314], ["Te", "1a", 0.5831, 0.0833, 0.2542], ["Te", "1a", 0.8735, 0.8634, 0.7526]], "relaxed_in": "r²SCAN+rVV10", "before_relaxation": {"source": "a calculated one from the Alexandria database", "space_group": "I-4", "cell": {"a": 5.862, "c": 11.913}, "sites": [["Ni", "2a", 0, 0, 0], ["Ga", "2b", 0, 0, 0.5], ["Ga", "2c", 0, 0.5, 0.25], ["Te", "8g", 0.2118, 0.2582, 0.8709]]}}, "values": {"formation_energy_eV_per_atom": -0.271, "energy_above_hull_meV_per_atom": 74, "cohesive_energy_eV_per_atom": 3.27, "band_gap_eV": 0.0, "states_at_fermi_level_per_eV_per_atom": 0.1, "unenhanced_sommerfeld_coefficient_mJ_per_K2_per_mol_of_atoms": 0.23, "density_g_per_cm3": 5.86, "volume_Å3_per_atom": 28.71, "magnetic_order": "antiferromagnetic", "kind_of_order_is_decided_in_this_method": true, "net_moment_μB_per_formula_unit": 0.0, "formation_energy_with_spin_orbit_eV_per_atom": -0.266, "band_gap_with_spin_orbit_eV": 0.0, "states_at_fermi_level_with_spin_orbit_per_eV_per_atom": 0.11, "dimensions_of_bonding": 3, "is_polar": true, "nearest_neighbours_Å": {"Ni–Te": 2.53, "Ga–Te": 2.63}, "neighbours": {"Ni": "4 Te (3 at 2.53 and 1 at 2.55 Å) [NiTe₄ tetrahedron, angles 103 to 124°]", "Ga1 and Ga2": "4 Te at 2.63 to 2.64 Å [GaTe₄ tetrahedron, angles 103 to 117°]", "Te1, Te2, Te3 and Te4": "1 Ni at 2.53 to 2.55 Å and 2 Ga at 2.63 to 2.64 Å"}, "shortest_distances_of_other_pairs_Å": {"Ni–Ga": 3.98}, "lowest_mixture_of_other_formulas": [{"formula": "Ga7Te10", "space_group": "R32", "share_of_atoms": 0.639, "formation_energy_eV_per_atom": -0.388, "structure_is_from": "the Materials Project"}, {"formula": "NiTe2", "space_group": "P-3m1", "share_of_atoms": 0.226, "formation_energy_eV_per_atom": -0.245, "structure_is_from": "the Materials Project"}, {"formula": "Ni3GaTe2", "space_group": "P6_3/mmc", "share_of_atoms": 0.135, "formation_energy_eV_per_atom": -0.31, "structure_is_from": "OQMD"}], "energy_above_that_mixture_meV_per_atom": 74}, "notes_on_the_results": {"notes": ["The crystal's relaxation began in space group I-4 with 7 atoms in the primitive cell, and didn't keep that symmetry.", "Through its 4 Te, Ni shares corners with 8 Ga. Through its 4 Te, each Ga shares corners with 4 Ni and 4 Ga (Ga–Te–Ga 102 to 105°).", "Another structure of this formula, one built by analogy in space group Pnma, lies 6 meV per atom below the crystal. That structure has a formation energy of −0.277 eV per atom and 26.7 Å³ per atom, and is listed with 28 atoms in its primitive cell. On its own mesh of k-points, that structure's gap is 0.5 eV in r²SCAN+rVV10 (a full calculation may find another magnetic order, and a gap that differs by about 1 eV).", "It has no gap, as the valence and conduction bands overlap, by at least 0.21 eV.", "With spin–orbit coupling it has no gap, as the valence and conduction bands overlap by at least 0.16 eV. Without it there is none, as they overlap by at least 0.21 eV. The two overlaps come from different k-points, so a change in them needn't all be the coupling's."], "on_the_method": {"known_error": "On compounds with a large volume per atom in our tests, it missed measured formation enthalpies by 0.06 eV per atom and volumes by 1.7% on average. Its competing phases and elements may have used any of our builds. Put on one zero, their energies agreed within 0.13 meV per atom in nine of ten, but about one magnetic run in fifty ended in another state."}}, "run_times": {"relaxation_and_ground_state": ["The learned potential PET-OMat, first guess at the structure, which DFT may not use (7 atoms): 8 s on 4 vCPUs (AMD EPYC).", "r²SCAN+rVV10 single point, 7 runs (7 atoms): from 10 s (144 k-points, light settings) to 23 s (75 k-points, spin-polarised, light settings) on 4 vCPUs (AMD EPYC), summing to 1.9 min.", "r²SCAN+rVV10 single point, 14 runs (spin-polarised): from 11 s (7 atoms, 8×8×8 k-mesh, light settings) to 4.4 min (28 atoms, 256 k-points) on 16 vCPUs (AMD EPYC), summing to 21 min.", "r²SCAN+rVV10 relaxation, 7 runs (spin-polarised): from 18 s (7 atoms, 200 k-points, 4 steps) to 5.0 min (28 atoms, 60 k-points, 10 steps) on 16 vCPUs (AMD EPYC), summing to 17 min.", "r²SCAN+rVV10 single point with band energies, 2 runs (14 atoms, 512 k-points, spin-polarised): 2.1 min (bands at 14 k-points) and 4.3 min (bands at 322 k-points) on 16 vCPUs (AMD EPYC).", "r²SCAN+rVV10 single point with density of states (14 atoms, 60 k-points, 480-point k-mesh for the density of states, spin-polarised): 68 s on 16 vCPUs (AMD EPYC).", "r²SCAN+rVV10+SOC single point with density of states (14 atoms, 60 k-points, 480-point k-mesh for the density of states): 3.4 min on 16 vCPUs (AMD EPYC).", "r²SCAN+rVV10+SOC single point with band energies (14 atoms, 60 k-points, bands at 13 k-points): 63 s on 16 vCPUs (AMD EPYC).", "Together these used 14 vCPU-hours."]}}